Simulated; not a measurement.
{"formula": "Rb3PuF7", "space_group": "Cm", "property": "refractive index and optical absorption", "method": {"name": "r²SCAN by independent particles, moved to HSE06's gap, without excitons, local fields, phonons or spin–orbit coupling", "program": "dft", "known_error": "We have no test on magnets, and in our tests on 54 other crystals with direct gaps over 1.2 eV, it missed the refractive index measured below the gap by 3% on average."}, "notes": ["Spin–orbit coupling, which is left out, splits a partly filled f shell, and may change the gap and this spectrum markedly.", "The onsets share the error of HSE06's gap. We have no test on such magnets, and in our tests on four magnetic dioxides of actinides HSE06 missed the measured gap by 0.3 eV on average.", "Coordinates of k are in the reciprocal axes of the conventional cell.", "The remaining notes are on the crystal's structure and ground state.", "A partly filled 5f shell has several states in r²SCAN, and a calculation can end in one that is up to 0.1 eV per atom above the lowest, with another gap and another ranking of the magnetic orders.", "r²SCAN puts the filled 5f levels of plutonium too high and the empty ones too low, so the real gap may be much wider than r²SCAN's, as it was by 1.5 to 2 eV in our tests of three dioxides.", "With spin–orbit coupling a gap in r²SCAN is usually too narrow, so it needn't be nearer the real one than the gap without.", "r²SCAN can choose the wrong magnetic order, or give one to a crystal that really has none."], "caution": "Some of these results are doubtful; see the notes after them.", "values": {"refractive_index_at_long_wavelengths": 1.44, "electronic_permittivity": 2.07, "refractive_index_at_589_nm": 1.45, "refractive_index_at_589_nm_by_polarisation": {"nearly perpendicular to the bc plane": 1.44, "at 4° from c": 1.45, "along b": 1.45}, "birefringence_at_long_wavelengths": 0.012, "birefringence_at_589_nm": 0.013, "abbe_number": 72, "onset_of_direct_absorption_at_1_per_μm_eV": 4.19, "onset_above_band_gap_eV": 0.02, "onset_of_direct_absorption_at_10_per_μm_eV": 6.39, "direct_absorption_at_589_nm_per_μm": 0, "efficiency_of_an_ideal_solar_cell_0.5_μm_thick_by_direct_absorption_percent": 0.0}, "structure": {"cell": {"a": 8.993, "b": 8.6, "c": 7.395, "beta": 125.09}, "sites": [["Rb", "2a", 0, 0, 0], ["Rb", "4b", 0.0019, 0.265, 0.5154], ["Pu", "2a", 0.4581, 0, 0.9827], ["F", "2a", 0.152, 0, 0.7636], ["F", "2a", 0.3699, 0, 0.2089], ["F", "2a", 0.6305, 0, 0.8564], ["F", "4b", 0.1228, 0.3137, 0.2242], ["F", "4b", 0.3749, 0.2138, 0.778]], "relaxed_in": "r²SCAN", "starting_structure": "a calculated one from the Alexandria database"}, "ground_state": {"method": "r²SCAN", "program": "dft", "energy_above_hull_meV_per_atom": 0, "magnetic_order": "ferromagnetic", "kind_of_order_is_decided_in_this_method": false}, "notes_on_the_results": {"notes": ["Every transition is moved up by 2.19 eV, which makes the least direct gap 4.18 eV, as in HSE06. That is also its band gap, to within 0.02 eV.", "The transition across r²SCAN's least direct gap, at a point near k = (0.57, 0, −0.72), is forbidden or nearly so: its Kane energy 2|p|²/m is under 0.01 eV. No transition at that point up to 3.0 eV higher has a mean Kane energy of 1 eV.", "Some polarisation reaches 1 per μm at 4.18 eV, but from 4.26 to 6.08 eV none does, and only at 6.37 eV do they all. The first polarisation lies nearly perpendicular to the bc plane and the last nearly perpendicular to the bc plane, 5° apart. In between, the strongest absorption falls back to 0.00 per μm, at 4.49 eV.", "Up to 11 eV, the mean ε₂, smoothed by 0.1 eV, has 6 peaks, of which the lowest in energy and the most prominent are 0.46 at 6.5 eV, 0.71 at 8.0 eV, 1.2 at 8.6 eV and 0.93 at 9.5 eV.", "The shift exceeds the gap that it corrects, so the strength of the absorption near the edge is uncertain. Where that absorption is strong, the index is uncertain too, even at long wavelengths. In a magnet one shift for all transitions is crude, and those within an ion's own shell, which colour many such crystals, are missing. With Pu, spin–orbit coupling could lower the edge by anything from almost nothing to about 1.2 eV, and no value from this spectrum is corrected for that. If p, d or f levels of Pu form a band edge, spin–orbit coupling mixes them, which can brighten a weak or forbidden transition, though not one that parity forbids, and can shrink the spread between polarisations. r²SCAN misplaces the f levels of Pu, so the transitions from or to them are unreliable.", "A weaker band lies below the main absorption, and the onset at 1 per μm may be either's.", "The remaining notes are on the crystal's structure and ground state.", "The ground state's moments on plutonium are the spins alone, without the orbital moments that spin–orbit coupling brings. The real moments on plutonium, and their order, may be quite different, or they may vanish.", "The magnetic order is undecided, since the lowest states are too close to rank with confidence."]}, "run_times": {"this_property": ["HSE06 single point with band energies, 2 runs (11 atoms, 32 k-points, bands at 5 k-points, spin-polarised): 4.3 to 4.7 min each on 16 vCPUs (Intel Xeon).", "PBEsol+U single point, 2 runs (11 atoms, 12 k-points, spin-polarised): 13 to 14 s each on 4 vCPUs.", "PBEsol+U search for the lowest filling of the orbitals (11 atoms, 12 k-points, spin-polarised, light settings): 50 s on 4 vCPUs (Intel Xeon).", "r²SCAN single point with independent-particle optics, 2 runs (11 atoms, 180 k-points, spin-polarised): 81 s (1 k-point for the optics, 31 empty bands) and 4.8 min (57 empty bands, k·p interpolation between the k-points) on 16 vCPUs (Intel Xeon).", "Together these used 4.1 vCPU-hours."]}}